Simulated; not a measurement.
{"formula": "CuInTiTe3", "space_group": "Cmcm", "property": "electric field gradients and quadrupole couplings", "method": {"name": "r²SCAN+rVV10", "program": "dft", "known_error": "In our tests on 74 crystals, none a known magnet or with a U, 83 quadrupole couplings lay typically 10% from the measured ones, but small ones can be far off, and in four salts with nearly degenerate d orbitals Fe's Mössbauer splittings were mostly 1.6 to 3 times too large."}, "notes": ["The gradients are for atoms at rest. Vzz is the tensor's principal value of largest size. A coupling is the size of eQVzz/h, for the isotope's tabulated quadrupole moment Q (Stone, IAEA, INDC(NDS)-0833, 2021). A site's number counts its element's sites in the structure's order.", "Spin–orbit coupling is left out, which can move the gradients at and beside In and Te. In our tests it moved some heavy elements' by next to nothing, and Bi's in Bi₂Se₃ by over half.", "The gradients are those of the magnetic state, whose order, uneven filling of the orbitals or slight distortion can give a site a gradient or an asymmetry that the structure's symmetry forbids. Where it makes a site's atoms differ, the largest is given. An NQR line leaves out the hyperfine field of that order, which would split it."], "caution": "Some of these results are doubtful; see the notes after them.", "structure": {"cell": {"a": 3.95, "b": 14.691, "c": 10.45}, "sites": [["Cu", "4c", 0, 0.4661, 0.25], ["In", "4c", 0, 0.7582, 0.25], ["Ti", "4a", 0, 0, 0], ["Te", "4c", 0, 0.0763, 0.25], ["Te", "8f", 0, 0.3673, 0.0498]], "relaxed_in": "r²SCAN+rVV10", "starting_structure": "a calculated one from the Open Quantum Materials Database"}, "values": {"sites": {"Cu": {"Vzz_1e21_V_per_m2": 0.27, "asymmetry": 0.36, "Vzz_axis": "along a", "isotope": "63Cu", "quadrupole_coupling_size_MHz": 1.43, "highest_NQR_line_MHz": 0.729}, "In": {"Vzz_1e21_V_per_m2": -0.79, "asymmetry": 0.01, "isotope": "115In", "quadrupole_coupling_size_MHz": 14.7, "highest_NQR_line_MHz": 2.46}, "Ti": {"Vzz_1e21_V_per_m2": -2.32, "asymmetry": 0.58, "isotope": "49Ti", "quadrupole_coupling_size_MHz": 13.9, "highest_NQR_line_MHz": 2.87}, "Te1": {"Vzz_1e21_V_per_m2": -2.87, "asymmetry": 0.12}, "Te2": {"Vzz_1e21_V_per_m2": 3.93, "asymmetry": 0.56}}}, "ground_state": {"method": "r²SCAN+rVV10", "program": "dft", "energy_above_hull_meV_per_atom": 83, "magnetic_order": "antiferromagnetic", "kind_of_order_is_decided_in_this_method": false}, "notes_on_the_results": {"notes": ["At Cu, a coarser mesh of k-points changes the gradient by 13%.", "By Löwdin's projections, Cu's d orbitals hold 9.76 electrons, and dxy + dx²−y² − (dxz + dyz)/2 − dz² is −0.02, with z along the axis of Vzz. These counts move charge from anions to cations, so they compare only between sites with like neighbours, and to about 0.03 electron. A positive imbalance makes Vzz more positive, but uneven p orbitals, which aren't counted, often outweigh it.", "At In, Ti, Te1 and Te2, a coarser mesh of k-points may change the gradient by up to a quarter, or by 0.04 × 10²¹ V/m² where it is small.", "The remaining notes are on the crystal's structure and ground state.", "The magnetic order is undecided, since the lowest states are too close to rank with confidence. Only some starts reach its moments, and DFT often gives such a metal moments that the real one lacks, so this one's may not be real."]}, "run_times": {"this_property": ["r²SCAN+rVV10 single point with electric field gradients, 2 runs (12 atoms, spin-polarised): 1.8 min (320 k-points) and 2.4 min (648 k-points) on 16 vCPUs (AMD EPYC).", "r²SCAN+rVV10 single point (12 atoms, 320 k-points, spin-polarised): 1.8 min on 16 vCPUs (AMD EPYC).", "Together these used 96 vCPU-minutes."]}}